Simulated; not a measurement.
{"formula": "BaAu11Sn", "space_group": "C2/m", "property": "relaxed structure and formation energy", "method": {"name": "r²SCAN", "program": "dft", "known_error": "On alloys and other crystals with few anions or none in our tests, it missed measured formation enthalpies by 0.05 eV per atom and volumes by 1.5% on average. Its competing phases and elements may have used any of our builds. Put on one zero, their energies agreed within 0.13 meV per atom in nine of ten, but about one magnetic run in fifty ended in another state."}, "notes": ["A learned potential took the relaxation's first steps, and DFT finished it. No distortion of lower symmetry was looked for, except any that an order of spins or orbitals brings, so the crystal may be unstable against one.", "The values with spin–orbit coupling rest on a further run, with no atom moved. All the others leave it out.", "The hull is built from a list of measured and predicted phases of these elements, in the same method. Most of those were relaxed by a learned potential and then loosely by DFT, which in a few left the potential's cell as it was.", "In our tests the cohesive energies of 22 transition metals missed by 0.4 eV per atom on average, and a compound carries its elements' errors in proportion.", "The states at the Fermi level are averaged over about 0.1 eV.", "A label such as Au1 counts that element's sites, in the structure's order.", "The formation energy is relative to bcc Ba, fcc Au and grey Sn.", "Our list of phases has no other structure of this formula, so none was compared.", "r²SCAN puts grey tin, the reference for Sn, about 0.1 eV per atom too far below white tin, the metal (against the real difference in Mehl et al., arXiv:2010.07168). So a metal's formation energy can be about 0.1 eV too high for each Sn atom, as our fit to measured intermetallics also finds, with a wide scatter. That changes its energy above the hull only where elemental Sn is a competing phase."], "structure": {"cell": {"a": 5.596, "b": 12.971, "c": 7.564, "beta": 106.28}, "sites": [["Ba", "2a", 0, 0, 0], ["Au", "2c", 0, 0, 0.5], ["Au", "4e", 0.25, 0.25, 0], ["Au", "8j", 0.0783, 0.391, 0.2147], ["Au", "8j", 0.1214, 0.1851, 0.3485], ["Sn", "2d", 0, 0.5, 0.5]], "relaxed_in": "r²SCAN", "before_relaxation": {"source": "a calculated one from the Alexandria database", "space_group": "C2/m", "cell": {"a": 5.618, "b": 13.199, "c": 7.637, "beta": 106.78}, "sites": [["Ba", "2a", 0, 0, 0], ["Au", "2c", 0, 0, 0.5], ["Au", "4e", 0.25, 0.25, 0], ["Au", "8j", 0.083, 0.3908, 0.2158], ["Au", "8j", 0.1272, 0.1842, 0.3486], ["Sn", "2d", 0, 0.5, 0.5]]}}, "values": {"formation_energy_eV_per_atom": -0.217, "energy_above_hull_meV_per_atom": 33, "cohesive_energy_eV_per_atom": 3.52, "band_gap_eV": 0.0, "states_at_fermi_level_per_eV_per_atom": 0.25, "unenhanced_sommerfeld_coefficient_mJ_per_K2_per_mol_of_atoms": 0.59, "density_g_per_cm3": 15.27, "volume_Å3_per_atom": 20.27, "magnetic_order": "none", "formation_energy_with_spin_orbit_eV_per_atom": -0.211, "band_gap_with_spin_orbit_eV": 0.0, "states_at_fermi_level_with_spin_orbit_per_eV_per_atom": 0.26, "dimensions_of_bonding": 3, "is_polar": false, "nearest_neighbours_Å": {"Au–Sn": 2.72, "Au–Au": 2.77, "Ba–Au": 3.49}, "neighbours": {"Ba": "18 Au at 3.49 to 3.78 Å", "Au1": "2 Sn at 2.80 Å, 8 Au (4 at 2.82 and 4 at 3.06 Å) and 2 Ba at 3.78 Å", "Au2": "10 Au at 2.77 to 3.04 Å and 2 Ba at 3.53 Å [icosahedron]", "Au3": "1 Sn at 2.72 Å, 9 Au at 2.77 to 3.41 Å and 2 Ba at 3.49 and 3.51 Å", "Au4": "11 Au at 2.82 to 3.41 Å, 1 Sn at 3.19 Å and 1 Ba at 3.49 Å", "Sn": "10 Au (4 at 2.72, 2 at 2.80 and 4 at 3.19 Å)"}, "lowest_mixture_of_other_formulas": [{"formula": "Ba2Au17", "space_group": "R-3m", "share_of_atoms": 0.487, "formation_energy_eV_per_atom": -0.313, "structure_is_from": "Alexandria"}, {"formula": "BaAu13", "space_group": "Fm-3c", "share_of_atoms": 0.359, "formation_energy_eV_per_atom": -0.215, "structure_is_by_analogy": true}, {"formula": "AuSn", "space_group": "P6_3/mmc", "share_of_atoms": 0.154, "formation_energy_eV_per_atom": -0.13, "structure_is_from": "the Materials Project"}], "energy_above_that_mixture_meV_per_atom": 33}, "notes_on_the_results": {"notes": ["The relaxed crystal is itself among the listed phases, one from Alexandria.", "No lower state came from starting with parallel spins."]}, "run_times": {"relaxation_and_ground_state": ["The learned potential PET-MAD, first guess at the structure, which DFT may not use (13 atoms): 11 s on 4 vCPUs (AMD EPYC).", "r²SCAN single point, 2 runs (13 atoms): 19 s (144 k-points, light settings) and 21 s (45 k-points, spin-polarised) on 4 vCPUs (AMD EPYC).", "r²SCAN single point, 3 runs (13 atoms): from 14 s (144 k-points, spin-polarised, light settings) to 28 s (360 k-points) on 16 vCPUs (Intel Xeon), summing to 66 s.", "r²SCAN relaxation (13 atoms, 160 k-points, 6 steps): 12 s on 16 vCPUs (AMD EPYC).", "r²SCAN single point with band energies (13 atoms, 160 k-points, bands at 294 k-points): 34 s on 16 vCPUs (AMD EPYC).", "r²SCAN single point with density of states (13 atoms, 80 k-points, 640-point k-mesh for the density of states): 15 s on 16 vCPUs (AMD EPYC).", "r²SCAN+SOC single point with density of states (13 atoms, 80 k-points, 640-point k-mesh for the density of states): 52 s on 16 vCPUs (AMD EPYC).", "Together these used 51 vCPU-minutes."]}}